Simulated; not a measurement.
{"material": "amorphous SiO₂/largely crystalline HfO₂ with an oxide layer of 50% U and 50% Zr", "family": "dipole layers between amorphous silica and largely crystalline hafnia", "design": {"dopant": "U", "codopant": "Zr", "share": 50}, "added_cations_1e14_per_cm2": {"U": 3.63, "Zr": 3.63}, "method": "Learned potentials made this structure. NEP89 quenched the two films, and PET-MAD relaxed them, and then, with every mass set to 25 u, melted the middle of the stack at 5000 K, held it at 3200 K for 4.5 ps, cooled it to 1400 K in 9 ps and then to 100 K, and relaxed it. r²SCAN at 500 eV (PAW, Γ point, dipole correction) then relaxed it for up to 12 steps, towards 0.12 eV/Å. Atoms tagged 0 stayed where the potentials put them, and those tagged 2 moved as one body. The undoped stacks' and crystalline oxides' values were calculated beforehand in the DFT code, with the same PAW files. A threshold shift is the vacuum step of a blank, which is the same stack with a layer of HfO₂, less this stack's.", "check_against_measurements": "This method missed its check: for six elements, differences between mean shifts were 0.32 V off, where 0.25 was allowed and predicting no change gives 0.44. That supports a large change's direction, and not its size. The other quantities are unchecked. No measured shift was compared for U. No measured shift was compared for Zr.", "limits": "There is no silicon channel, gate metal or fixed charge, and the layer was put at the interface by hand. The potentials have no explicit long-range electrostatics. PET-MAD's energies favour large dipoles more than r²SCAN's do, so it probably exaggerates differences between layers. The slab's free faces can set its gap. The melt's height is fixed by an assumed volume for each oxide, which the added thickness mostly repeats.", "note": "This is one small glass. Its step scatters from glass to glass by 0.6 to 1.2 V, depending on the layer, so only the mean of many is a prediction. A state's shares are as the DFT code divides it among the atoms, and another division would give other shares.", "zero_of_the_shifts": "The blank only adds HfO₂ to HfO₂, which should shift nothing, yet its vacuum step lies 0.26 ± 0.05 V from that of the stack with no layer, for an unknown cause. So the zero of these shifts is unsure by about that much, and those from the blank were mostly more negative than the measured ones. This layer's mean shift is negative from the blank and positive from the stack with no layer, so the calculation doesn't show which way it moves a threshold.", "threshold_shift_of_all_cells_V": {"mean": -0.184, "standard_error": 0.067, "cells": 123, "mean_from_the_stack_with_no_layer": 0.084}, "r2SCAN": {"vacuum_step_hafnia_less_silica_eV": -2.165, "slab_gap_eV": 1.639, "highest_filled_state_shares": {"O": 0.87, "Si": 0.02, "Hf": 0.0, "Zr": 0.0, "U": 0.1}, "lowest_empty_state_shares": {"O": 0.08, "Si": 0.0, "Hf": 0.01, "Zr": 0.0, "U": 0.91}, "threshold_shift_V": 1.158, "largest_force_left_eV_per_angstrom": 0.104, "dopants": {"U": {"effective_coordination_number": 3.39, "oxygen_bond_angstrom": 1.945, "share_of_its_oxygens_on_Si": 0.07, "share_of_its_oxygens_on_Hf": 0.6}, "Zr": {"effective_coordination_number": 5.2, "oxygen_bond_angstrom": 2.069, "share_of_its_oxygens_on_Si": 0.28, "share_of_its_oxygens_on_Hf": 0.67}}, "Si_O_Si_bridges": 41, "oxygens_on_one_Si": 14, "O_O_bonds": 0}, "structure_from_the_learned_potentials": {"cell_angstrom": [10.5, 10.5, 30.0], "elements": "O Si O Si O O O O O O Si O Si O O O O Si O Si O O O Si O O Si O O O O Si Si Si O O Si O Si O O O O O O O Si Si Si O Si O Si Si O Si O O O O Si O Si Si O O O O O O Si O O Hf O O Hf Hf Hf Hf O Hf O O Hf O Hf Hf Hf Hf O Hf O O O Hf O O Hf Hf O O O O O O O O O O O Hf Hf O O O O O Hf O Hf Hf O Hf Hf O O O Hf O O O O O O O Hf O O O O O O O O O O O O Zr O O O Zr U O U Zr O Zr U O O U O O O O O O O O", "tags": "0111001110100100101001000110011000001110001100011101000001111011111110112112122221121222211112211221122221221212112122212112111222211211111212111111111111111111111111111111", "positions_angstrom": [[3.092, 1.121, 7.634], [1.918, 10.365, 11.362], [5.176, 6.098, 10.032], [7.061, 9.209, 11.201], [2.183, 6.984, 5.842], [3.866, 6.94, 7.883], [1.657, 2.356, 9.424], [10.102, 8.07, 10.044], [0.88, 1.112, 11.631], [9.058, 6.115, 8.552], [4.918, 0.987, 17.867], [5.565, 9.463, 7.475], [1.804, 0.98, 8.599], [0.216, 5.544, 10.318], [3.583, 2.873, 5.819], [0.832, 9.074, 6.481], [9.734, 2.681, 10.288], [8.568, 6.41, 7.041], [2.032, 10.298, 9.706], [7.041, 9.083, 8.037], [3.903, 4.361, 8.116], [3.339, 0.111, 12.101], [1.005, 6.893, 8.154], [4.42, 4.039, 6.602], [9.868, 6.897, 6.152], [6.304, 7.894, 11.707], [6.793, 1.54, 11.925], [9.535, 0.22, 5.473], [8.294, 2.97, 8.102], [9.718, 2.827, 14.899], [5.148, 2.59, 17.755], [8.001, 0.454, 6.005], [0.483, 0.132, 6.207], [3.167, 1.306, 6.028], [6.786, 10.088, 5.268], [8.024, 4.979, 6.418], [1.57, 5.188, 11.085], [6.384, 5.363, 12.33], [8.031, 5.179, 11.881], [7.524, 7.674, 7.283], [7.779, 2.079, 5.827], [0.487, 0.898, 7.654], [7.142, 8.993, 9.605], [8.808, 6.549, 12.135], [7.997, 10.326, 7.535], [5.934, 3.531, 6.809], [3.774, 6.914, 6.238], [8.286, 3.126, 9.757], [0.746, 2.46, 10.762], [8.765, 4.082, 12.782], [7.532, 3.424, 6.751], [4.123, 6.906, 12.446], [3.947, 5.738, 8.99], [5.308, 9.598, 5.878], [4.627, 8.132, 5.527], [0.841, 7.464, 6.63], [4.285, 0.281, 5.461], [7.182, 2.166, 10.463], [6.278, 0.056, 11.565], [1.274, 9.059, 12.03], [8.465, 2.933, 13.897], [4.343, 5.45, 5.774], [10.355, 6.7, 9.271], [5.441, 6.558, 11.588], [7.947, 4.609, 10.356], [1.639, 6.13, 12.403], [1.409, 3.675, 11.588], [2.749, 5.535, 10.056], [8.506, 9.377, 11.894], [1.712, 0.873, 5.396], [3.006, 6.091, 13.324], [3.79, 0.684, 19.025], [3.773, 3.105, 22.726], [5.367, 3.755, 14.002], [9.83, 5.308, 16.91], [8.974, 8.351, 24.68], [1.728, 8.593, 19.317], [10.27, 3.1, 24.308], [2.359, 8.353, 23.208], [5.022, 3.101, 24.31], [6.494, 10.101, 22.918], [2.822, 7.679, 16.417], [6.23, 8.032, 18.532], [9.023, 6.6, 22.722], [9.435, 9.73, 20.591], [8.973, 1.353, 24.68], [10.27, 6.6, 24.308], [10.272, 10.1, 24.309], [7.608, 1.351, 23.205], [7.047, 6.877, 20.009], [2.917, 8.805, 20.897], [1.904, 1.546, 19.052], [5.397, 9.949, 14.109], [9.022, 10.099, 22.723], [3.725, 8.354, 24.684], [10.374, 3.429, 16.7], [4.901, 7.798, 16.133], [3.724, 4.857, 24.684], [2.358, 4.854, 23.209], [6.309, 9.166, 16.809], [10.255, 9.577, 14.637], [0.915, 4.851, 24.731], [3.724, 1.354, 24.683], [8.974, 4.852, 24.681], [1.245, 6.603, 22.919], [7.155, 5.016, 20.988], [9.024, 3.101, 22.722], [6.167, 8.35, 24.728], [9.102, 6.864, 19.424], [6.496, 3.1, 22.92], [2.144, 1.119, 14.294], [5.022, 10.1, 24.309], [8.296, 0.784, 17.919], [4.734, 3.652, 20.389], [6.166, 1.35, 24.731], [1.702, 1.706, 21.014], [1.245, 3.101, 22.921], [1.245, 10.103, 22.92], [7.609, 4.851, 23.205], [5.596, 0.942, 20.913], [2.357, 1.352, 23.209], [0.202, 6.238, 20.877], [7.83, 8.512, 21.082], [7.608, 8.351, 23.205], [9.386, 7.106, 17.455], [7.685, 7.564, 16.526], [7.664, 10.497, 16.284], [3.773, 10.102, 22.725], [5.021, 6.6, 24.309], [6.494, 6.6, 22.918], [3.774, 6.604, 22.724], [1.929, 4.922, 21.139], [4.268, 2.496, 15.106], [0.916, 8.351, 24.732], [5.351, 7.988, 20.99], [9.052, 1.251, 20.678], [10.369, 2.759, 20.925], [9.746, 4.576, 20.727], [3.654, 4.632, 13.437], [0.916, 1.35, 24.732], [9.939, 1.319, 16.943], [6.166, 4.85, 24.73], [0.292, 8.305, 20.968], [5.067, 5.825, 19.313], [1.484, 6.535, 19.311], [2.833, 3.457, 18.553], [7.192, 3.447, 14.726], [6.243, 0.198, 18.47], [0.29, 2.803, 18.898], [9.996, 8.166, 11.994], [5.527, 2.264, 12.653], [2.554, 9.355, 15.31], [7.806, 2.744, 18.624], [3.555, 3.753, 16.583], [6.361, 3.688, 19.524], [1.963, 0.915, 16.992], [0.794, 10.469, 15.815], [3.135, 5.174, 19.517], [0.766, 10.354, 19.32], [5.621, 6.245, 17.269], [3.874, 0.402, 14.145], [7.184, 5.383, 18.327], [2.579, 6.655, 14.746], [4.915, 9.757, 20.659], [8.803, 9.568, 18.701], [4.737, 0.162, 16.502], [3.296, 8.57, 18.183], [3.415, 5.793, 17.404], [8.052, 1.628, 12.976], [1.66, 3.686, 16.092], [0.708, 8.179, 17.16], [5.214, 4.832, 15.879]]}, "structure_after_r2SCAN": {"cell_angstrom": [10.5, 10.5, 30.0], "elements": "O Si O Si O O O O O O Si O Si O O O O Si O Si O O O Si O O Si O O O O Si Si Si O O Si O Si O O O O O O O Si Si Si O Si O Si Si O Si O O O O Si O Si Si O O O O O O Si O O Hf O O Hf Hf Hf Hf O Hf O O Hf O Hf Hf Hf Hf O Hf O O O Hf O O Hf Hf O O O O O O O O O O O Hf Hf O O O O O Hf O Hf Hf O Hf Hf O O O Hf O O O O O O O Hf O O O O O O O O O O O O Zr O O O Zr U O U Zr O Zr U O O U O O O O O O O O", "tags": "0111001110100100101001000110011000001110001100011101000001111011111110112112122221121222211112211221122221221212112122212112111222211211111212111111111111111111111111111111", "positions_angstrom": [[3.092, 1.121, 7.634], [1.869, 10.346, 11.337], [5.17, 6.087, 10.035], [7.046, 9.177, 11.193], [2.183, 6.984, 5.842], [3.866, 6.94, 7.883], [1.648, 2.35, 9.43], [10.095, 8.068, 10.035], [0.841, 1.092, 11.611], [9.058, 6.115, 8.552], [4.744, 0.979, 17.815], [5.565, 9.463, 7.475], [1.804, 0.98, 8.599], [0.195, 5.523, 10.29], [3.583, 2.873, 5.819], [0.832, 9.074, 6.481], [9.705, 2.666, 10.296], [8.568, 6.41, 7.041], [2.014, 10.285, 9.696], [7.041, 9.083, 8.037], [3.903, 4.361, 8.116], [3.295, 0.103, 12.086], [1.005, 6.893, 8.154], [4.42, 4.039, 6.602], [9.868, 6.897, 6.152], [6.289, 7.866, 11.716], [6.74, 1.5, 11.872], [9.535, 0.22, 5.473], [8.294, 2.97, 8.102], [9.671, 2.742, 14.82], [4.981, 2.581, 17.699], [8.001, 0.454, 6.005], [0.483, 0.132, 6.207], [3.167, 1.306, 6.028], [6.786, 10.088, 5.268], [8.024, 4.979, 6.418], [1.546, 5.161, 11.047], [6.346, 5.324, 12.331], [7.993, 5.151, 11.854], [7.524, 7.674, 7.283], [7.779, 2.079, 5.827], [0.487, 0.898, 7.654], [7.143, 8.964, 9.604], [8.773, 6.518, 12.104], [7.997, 10.326, 7.535], [5.934, 3.531, 6.809], [3.774, 6.914, 6.238], [8.264, 3.102, 9.744], [0.72, 2.447, 10.753], [8.712, 4.051, 12.762], [7.532, 3.424, 6.751], [4.107, 6.882, 12.452], [3.947, 5.738, 8.99], [5.308, 9.598, 5.878], [4.627, 8.132, 5.527], [0.841, 7.464, 6.63], [4.285, 0.281, 5.461], [7.149, 2.136, 10.428], [6.232, 0.01, 11.545], [1.245, 9.046, 12.034], [8.403, 2.879, 13.839], [4.343, 5.45, 5.774], [10.352, 6.698, 9.258], [5.423, 6.538, 11.587], [7.903, 4.586, 10.335], [1.607, 6.127, 12.349], [1.376, 3.662, 11.586], [2.746, 5.518, 10.051], [8.488, 9.349, 11.89], [1.712, 0.873, 5.396], [2.958, 6.062, 13.271], [3.604, 0.684, 18.968], [3.625, 3.162, 22.619], [5.333, 3.737, 13.923], [9.689, 5.335, 16.793], [8.825, 8.409, 24.574], [1.589, 8.634, 19.187], [10.122, 3.158, 24.202], [2.211, 8.41, 23.101], [4.874, 3.158, 24.203], [6.346, 10.158, 22.812], [2.683, 7.679, 16.314], [6.1, 8.019, 18.41], [8.874, 6.657, 22.616], [9.309, 9.796, 20.478], [8.825, 1.411, 24.574], [10.122, 6.657, 24.202], [10.123, 10.157, 24.203], [7.459, 1.408, 23.098], [6.9, 6.942, 19.913], [2.806, 8.908, 20.766], [1.727, 1.592, 18.959], [5.306, 9.941, 14.123], [8.874, 10.157, 22.616], [3.576, 8.411, 24.577], [10.242, 3.45, 16.61], [4.748, 7.782, 16.022], [3.576, 4.915, 24.578], [2.21, 4.911, 23.102], [6.138, 9.17, 16.68], [10.114, 9.591, 14.577], [0.766, 4.908, 24.624], [3.576, 1.411, 24.576], [8.826, 4.91, 24.574], [1.097, 6.66, 22.813], [6.965, 5.077, 20.895], [8.876, 3.158, 22.615], [6.019, 8.407, 24.622], [8.933, 6.906, 19.282], [6.347, 3.158, 22.813], [2.015, 1.102, 14.232], [4.873, 10.157, 24.203], [8.106, 0.813, 17.812], [4.514, 3.692, 20.27], [6.018, 1.408, 24.624], [1.536, 1.754, 20.911], [1.096, 3.158, 22.814], [1.097, 10.16, 22.814], [7.46, 4.908, 23.098], [5.422, 1.039, 20.832], [2.209, 1.409, 23.102], [0.049, 6.296, 20.766], [7.685, 8.569, 20.974], [7.459, 8.409, 23.099], [9.246, 7.138, 17.322], [7.522, 7.536, 16.422], [7.472, 10.529, 16.184], [3.625, 10.159, 22.618], [4.873, 6.657, 24.202], [6.346, 6.658, 22.811], [3.625, 6.661, 22.618], [1.762, 4.972, 21.022], [4.186, 2.477, 15.03], [0.768, 8.408, 24.626], [5.217, 8.064, 20.905], [8.909, 1.306, 20.606], [10.207, 2.837, 20.828], [9.57, 4.647, 20.642], [3.594, 4.599, 13.407], [0.768, 1.407, 24.626], [9.785, 1.326, 16.888], [6.018, 4.907, 24.624], [0.156, 8.352, 20.852], [4.899, 5.852, 19.22], [1.321, 6.582, 19.185], [2.661, 3.474, 18.42], [7.135, 3.383, 14.693], [6.059, 0.175, 18.408], [0.13, 2.861, 18.799], [9.972, 8.13, 11.976], [5.478, 2.242, 12.599], [2.417, 9.361, 15.218], [7.608, 2.718, 18.6], [3.411, 3.751, 16.451], [6.173, 3.733, 19.451], [1.832, 0.938, 16.903], [0.666, 10.517, 15.71], [2.962, 5.193, 19.381], [0.608, 10.389, 19.221], [5.48, 6.243, 17.157], [3.78, 0.406, 14.113], [7.016, 5.322, 18.265], [2.479, 6.607, 14.688], [4.753, 9.837, 20.608], [8.646, 9.619, 18.604], [4.536, 0.15, 16.457], [3.17, 8.534, 18.092], [3.278, 5.786, 17.288], [7.993, 1.579, 12.93], [1.516, 3.687, 15.978], [0.568, 8.25, 17.052], [5.121, 4.81, 15.797]]}, "run_times": ["melt and quench of 2 cells with the learned potential PET-MAD, 64 runs (172 atoms): 4,223 to 6,069 s each on 4 vCPUs (AMD EPYC).", "r²SCAN relaxation, 127 runs (172 atoms): 439 to 5,403 s each on 16 vCPUs (AMD EPYC, Intel Xeon).", "HSE06 single point, 4 runs (172 atoms): 706 to 1,193 s each on 16 vCPUs (AMD EPYC, Intel Xeon)."]}